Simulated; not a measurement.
{"property": "how strain changes a point defect's energies", "host": "zinc-blende GaSb", "formula": "GaSb", "defect": "Cr on a site of Ga", "symbol": "Cr_Ga", "method": "Plane-wave PAW DFT, in a supercell of 256 sites with one k-point away from Γ, Gaussian smearing of 0.01 eV and no symmetry, at 0 K and without vibrations, dispersion or spin–orbit coupling. Each charge starts from its own lowest site, structure and spin, which a search of many sites, rebonded shapes and random moves had found in r²SCAN and HSE06, without strain. HSE06 relaxed the atoms to 0.005 eV/Å without strain, and to 0.01 at each strain of the series. DD-r²SCAN and r²SCAN each moved the atoms again, without strain. Each method has its own lattice and elastic constants, and its cutoff's middle is 390 eV in HSE06, 570 eV in DD-r²SCAN and 570 eV in r²SCAN. DD-r²SCAN is a dielectric-dependent global hybrid on r²SCAN, whose 6.5% of exact exchange is the inverse of r²SCAN's optical permittivity. Each relaxed cell was searched for lower electronic states, with an open shell's net spin held. A strained one starts from the unstrained structure and magnetic order, so another form may come lower under strain. Dipoles come from the stress less the perfect supercell's, averaged over the defect's own symmetry. Charged formation energies have Kumagai and Oba's correction, with r²SCAN's static permittivity and its slope in the strain. Their dipoles take the band edge's own slope, in place of the program's estimated offset.", "known_error": "Against measurements, and as a share of their mean size, HSE06 missed the volumes of 12 dopants in Si, Ge, GaAs and diamond by 20% on average, the pressure shifts of 16 levels in Si, Ge, GaAs and InP by 19%, and the traceless dipoles of 6 defects in Si and diamond by 26%, with every clear sign right. Most of those levels' shifts are largely the band's own. No other host was checked, and so no oxide or nitride.", "definitions": "Strain and stress are positive in tension. The conventional cell's a lies along x and its b in the plane of x and y, and tensors are listed as xx, yy, zz, yz, xz and xy. The elastic dipole is minus the formation energy's slope in the strain, with the atoms' chemical potentials fixed. The relaxation volume is that energy's slope in the pressure, where 1 Å³ is 6.24 meV/GPa. It's the crystal's change of volume at a fixed number of sites. An atom's listed neighbours are only its nearest, and may leave out bonds that are over about a tenth longer. A charged defect's values depend on where its electrons go, and have the Fermi level tied to the valence band's top unless they name the conduction band. Where a strain splits either edge, dipoles and slopes take its mean, while the series takes the highest valence state and the lowest conduction one. Under biaxial strain the crystal is a film on the named plane with a free face, and under uniaxial stress a bar along the named direction with free sides, both by linear elasticity. Slopes are for the printed orientation under each equivalent plane or direction. The series takes at each sign the one that lowers the energy most, as if the defect could turn. Each charge is oriented and turned by itself, so the difference of two charges' printed slopes needn't be a level's.", "notes": ["At a biaxial strain of -1% in HSE06, the charge 0 may have changed its form, as its energy is 18 meV lower than the stresses account for."], "host_crystal": {"space_group": "F-43m", "a_b_c_Å": {"HSE06": [6.141, 6.141, 6.141], "DD-r²SCAN": [6.122, 6.122, 6.122], "r²SCAN": [6.132, 6.132, 6.132]}, "volume_per_atom_Å3": {"HSE06": 28.94, "DD-r²SCAN": 28.68, "r²SCAN": 28.82}, "bulk_modulus_GPa": {"HSE06": 54, "DD-r²SCAN": 55, "r²SCAN": 54}, "elastic_constants_in_HSE06_GPa": {"C11": 87, "C12": 37, "C44": 44}, "band_gap_eV": {"HSE06": 0.73, "DD-r²SCAN": 0.73, "r²SCAN": 0.42}, "gap_under_pressure_meV_per_GPa": {"HSE06": 153.1, "DD-r²SCAN": 144.9, "r²SCAN": 141.1}, "dipole_to_add_per_unit_charge_for_the_conduction_band_in_HSE06_eV": [8.2, 8.2, 8.2, 0.0, 0.0, 0.0]}, "states": [{"charge": 0, "net_spin_μB": 3, "structure_in_HSE06": {"point_group_within_0.04_Å": "mm2", "in_words": "One Cr has 4 Sb at 2.67 to 2.70 Å, and lies on a site of Ga, which in the perfect crystal has 4 neighbours at a mean 2.66 Å. The largest moments, in μB, are 3.74 on Cr, -0.12 on Sb and -0.12 on Sb.", "nearest_atoms_Å": ["Cr 0.00 0.00 0.00", "Sb -1.37 -1.62 -1.62", "Sb -1.37 1.62 1.62", "Sb 1.64 -1.52 1.52", "Sb 1.64 1.52 -1.52"]}, "Bader_charges_and_volumes_in_HSE06": "Cr +0.76 e and 18.1 Å³; the perfect host's Ga +0.44 e and 20.6 Å³; the perfect host's Sb -0.44 e and 37.3 Å³", "elastic_dipole_eV": {"HSE06": [-0.9, 1.7, 1.7, 3.5, 0.0, 0.0], "DD-r²SCAN": [-0.9, 1.7, 1.7, 3.4, 0.0, 0.0], "r²SCAN": [-1.1, 1.4, 1.4, 3.3, 0.0, 0.0]}, "relaxation_volume_Å3": {"HSE06": 2.6, "DD-r²SCAN": 2.3, "r²SCAN": 1.7}, "slopes_of_the_formation_energy": {"meV_per_%_of_biaxial_strain": {"(0 0 1), (0 1 0)": {"HSE06": 6, "DD-r²SCAN": 7, "r²SCAN": 9}, "(1 0 0)": {"HSE06": -43, "DD-r²SCAN": -41, "r²SCAN": -37}}, "meV_per_%_of_strain_under_uniaxial_stress": {"[1 1 0], [1 -1 0], [1 0 -1], [1 0 1]": {"HSE06": 3, "DD-r²SCAN": 3, "r²SCAN": 4}, "[0 1 1]": {"HSE06": -56, "DD-r²SCAN": -55, "r²SCAN": -52}, "[0 1 -1]": {"HSE06": 15, "DD-r²SCAN": 15, "r²SCAN": 16}}}}, {"charge": -1, "net_spin_μB": 4, "structure_in_HSE06": {"point_group_within_0.04_Å": "-42m", "in_words": "One Cr has 4 Sb at 2.69 Å, and lies on a site of Ga, which in the perfect crystal has 4 neighbours at a mean 2.66 Å. The largest moments, in μB, are 3.86 on Cr.", "nearest_atoms_Å": ["Cr 0.00 0.00 0.00", "Sb -1.59 1.47 1.59", "Sb -1.59 -1.47 -1.59", "Sb 1.59 1.47 -1.59", "Sb 1.59 -1.47 1.59"]}, "Bader_charges_and_volumes_in_HSE06": "Cr +0.77 e and 18.2 Å³", "elastic_dipole_eV": {"HSE06": [2.9, -1.9, 2.9, 0.0, 0.0, 0.0], "DD-r²SCAN": [2.7, -2.1, 2.7, 0.0, 0.0, 0.0], "r²SCAN": [2.4, -2.3, 2.4, 0.0, 0.0, 0.0]}, "relaxation_volume_Å3": {"HSE06": 3.8, "DD-r²SCAN": 3.2, "r²SCAN": 2.5}, "relaxation_volume_with_the_Fermi_level_at_the_conduction_band_Å3": {"HSE06": -20.8, "DD-r²SCAN": -20.0, "r²SCAN": -20.1}, "slopes_of_the_formation_energy": {"meV_per_%_of_biaxial_strain": {"(0 0 1), (1 0 0)": {"HSE06": 15, "DD-r²SCAN": 17, "r²SCAN": 19}, "(0 1 0)": {"HSE06": -73, "DD-r²SCAN": -73, "r²SCAN": -68}}, "meV_per_%_of_strain_under_uniaxial_stress": {"[1 1 0], [1 -1 0], [0 1 1], [0 1 -1]": {"HSE06": 7, "DD-r²SCAN": 8, "r²SCAN": 9}, "[1 0 -1], [1 0 1]": {"HSE06": -36, "DD-r²SCAN": -35, "r²SCAN": -33}}}}], "levels": [{"transition": "(0/-1)", "above_the_valence_band_eV": {"HSE06": 0.19, "DD-r²SCAN": 0.3, "r²SCAN": 0.25}, "growth_of_its_distance_from_the_valence_band_meV_per_GPa": {"HSE06": 8, "DD-r²SCAN": 5, "r²SCAN": 5}, "growth_of_its_distance_from_the_conduction_band_meV_per_GPa": {"HSE06": 145, "DD-r²SCAN": 139, "r²SCAN": 136}}], "agreement_of_the_methods": "Each of the defect's volumes and slopes has 3 methods. Of the 13 that aren't close to zero, they agree on every sign, and their range is a median 13% of the largest size. They agree on the order of the charges' volumes.", "series_in_HSE06": {"hydrostatic_pressure": {"volume_change_%": [-1.5, 0.0, 1.5], "pressure_GPa": [0.83, 0.0, -0.77], "band_gap_eV": [0.858, 0.734, 0.612], "charge_0": {"change_in_formation_energy_meV": [12, 0, -13], "mean_distance_from_Cr_to_its_4_nearest_Sb_Å": [2.67, 2.684, 2.699]}, "charge_-1": {"change_in_formation_energy_meV": [18, 0, -19], "mean_distance_from_Cr_to_its_4_nearest_Sb_Å": [2.677, 2.691, 2.704]}, "(0/-1)_above_the_valence_band_eV": [0.199, 0.193, 0.187]}, "biaxial_strain_on_(0 0 1)_unless_another_is_named": {"strain_%": [-2.0, -1.0, 0.0, 1.0, 2.0], "stress_GPa": [-2.0, -0.96, 0.0, 0.9, 1.73], "volume_change_per_unit_strain": 1.16, "band_gap_eV": [0.836, 0.788, 0.734, 0.565, 0.399], "rise_of_the_valence_top_beyond_its_mean_slope_meV": [84, 40, 0, 73, 143], "what_spin–orbit_coupling_would_add_to_that_rise_meV": [4, 1, 0, -33, -59], "charge_0": {"plane": ["(0 0 1)", "(0 0 1)", null, "(1 0 0)", "(1 0 0)"], "change_in_formation_energy_meV": [-123, -53, 0, -45, -94], "mean_distance_from_Cr_to_its_4_nearest_Sb_Å": [2.66, 2.672, 2.684, 2.695, 2.706]}, "charge_-1": {"plane": ["(0 0 1)", "(0 0 1)", null, "(0 1 0)", "(0 1 0)"], "change_in_formation_energy_meV": [-129, -59, 0, -147, -292], "mean_distance_from_Cr_to_its_4_nearest_Sb_Å": [2.667, 2.679, 2.691, 2.7, 2.711]}, "(0/-1)_above_the_valence_band_eV": [0.187, 0.187, 0.193, 0.09, -0.004], "notes": ["At +2%, (0/-1) lies in the valence band, so the charge 0 isn't stable in the gap there, though the supercell holds it."]}, "uniaxial_stress_along_[1 1 0]_unless_another_is_named": {"strain_%": [-1.0, 0.0, 1.0], "stress_GPa": [-0.93, 0.0, 0.88], "volume_change_per_unit_strain": 0.56, "band_gap_eV": [0.717, 0.734, 0.653], "rise_of_the_valence_top_beyond_its_mean_slope_meV": [61, 0, 34], "what_spin–orbit_coupling_would_add_to_that_rise_meV": [-27, 0, -6], "charge_0": {"direction": ["[0 1 -1]", null, "[0 1 1]"], "change_in_formation_energy_meV": [-18, 0, -56], "mean_distance_from_Cr_to_its_4_nearest_Sb_Å": [2.679, 2.684, 2.69]}, "charge_-1": {"direction": ["[1 1 0]", null, "[1 0 -1]"], "change_in_formation_energy_meV": [-77, 0, -71], "mean_distance_from_Cr_to_its_4_nearest_Sb_Å": [2.685, 2.691, 2.695]}, "(0/-1)_above_the_valence_band_eV": [0.135, 0.193, 0.178]}}, "run_times": ["HSE06 relaxation and search for lower states of the perfect supercell, in the DFT code (256 atoms): 101 s on one H100.", "HSE06 relaxation and search for lower states, in the DFT code, 3 runs (256 atoms): 241 to 276 s each on one H100.", "HSE06 relaxations and searches for lower states under strain of the perfect supercell, in the DFT code, 8 runs (256 atoms): 193 to 389 s each on one H100.", "HSE06 relaxations and searches for lower states under strain, in the DFT code, 2 runs (256 atoms): 1,104 to 1,118 s each on one H100.", "DD-r²SCAN relaxation and search for lower states of the perfect supercell, in the DFT code (256 atoms): 174 s on one H200.", "DD-r²SCAN relaxation and search for lower states, in the DFT code, 2 runs (256 atoms): 242 to 251 s each on one H100.", "r²SCAN relaxation and search for lower states of the perfect supercell, in the DFT code (256 atoms): 449 s on 32 vCPUs (AMD EPYC).", "r²SCAN relaxation and search for lower states, in the DFT code, 2 runs (256 atoms): 2,269 to 2,295 s each on 32 vCPUs (AMD EPYC 9755)."]}